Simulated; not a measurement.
{"formula": "Li9Al4Sn5", "space_group": "P-3m1", "property": "surface energy and work function", "of": {"face": "(1 0 -1 1)", "termination": "half a plane of Li, with Sn at 0.19 Å beneath it as cut"}, "method": {"name": "r²SCAN on a slab", "program": "dft", "known_error": "In our r²SCAN tests, work functions were 0.2 eV too low on average and up to 0.7 (37 faces of 16 crystals), and five elements' mean surface energies within 21% of measurement; compounds' are untested."}, "notes": ["The surface stress is rough: in our test on one face of a metal, it went from 0.8 to 1.9 N/m with the mesh and the thickness.", "The cut leaves half of one plane on each side, and a face that ends in a whole plane can have very different values.", "The cut breaks 21.5 Li–Sn (2.85 to 3.53 Å), 12.5 Li–Al (2.91 to 3.36 Å), 7.9 Li–Li (2.76 to 3.02 Å) and 6.8 Al–Sn (2.75 to 2.88 Å) bonds per nm², for the two new faces together.", "The slab is bare and stoichiometric. A learned potential (PET-OMat) chose its cut and starting positions, from which r²SCAN relaxed it, with its middle held. A reconstruction may have been missed, and no other thickness was tried.", "The values leave out spin–orbit coupling."], "caution": "Some of these results are doubtful; see the notes after them.", "values": {"surface_energy_J_per_m2": 0.47, "work_function_eV": 3.74, "tensile_surface_stress_averaged_over_directions_N_per_m": 1.4, "outer_atoms_move_out_from_slab_middle_A": {"Li": 0.79}}, "structure": {"cell": {"a": 4.646, "c": 18.578}, "sites": [["Li", "1a", 0, 0, 0], ["Li", "2c", 0, 0, 0.1627], ["Li", "2d", "1/3", "2/3", 0.2334], ["Li", "2d", "1/3", "2/3", 0.4112], ["Li", "2d", "1/3", "2/3", 0.5548], ["Al", "2c", 0, 0, 0.3421], ["Al", "2d", "1/3", "2/3", 0.0612], ["Sn", "1b", 0, 0, 0.5], ["Sn", "2d", "1/3", "2/3", 0.7142], ["Sn", "2d", "1/3", "2/3", 0.9067]], "relaxed_in": "r²SCAN", "starting_structure": "a calculated one from the Open Quantum Materials Database", "slab": {"atoms": 108, "thickness_A": 11.8, "surface_cell": {"a": 9.29, "b": 19.15, "gamma": 83.0}}}, "ground_state": {"method": "r²SCAN", "program": "dft", "energy_above_hull_meV_per_atom": 112, "magnetic_order": "none"}, "notes_on_the_results": {"notes": ["Relaxing forms new Li–Li bonds of 2.73 Å in place of severed ones.", "It moves Li atoms by up to 4.0 Å, so the values are of a face that has rearranged, and may no longer end as it was cut.", "Relaxed in a learned potential, the crystal itself gains a little by distorting, which may have lowered this surface energy by up to 0.03 J/m².", "Another cut of this face gives 0.54 J/m², as the mean of its two sides.", "Another cut of this face gives 0.5 J/m², as the mean of its two sides."]}, "run_times": {"this_property": ["The learned potential PET-OMat, first guess at the structure, which DFT may not use (18 atoms): 10 s on 4 vCPUs (Intel Xeon).", "The learned potential PET-OMat, screening and relaxations of candidate slabs, 4 runs: from 2.7 min (at most 112 atoms, 1 face) to 10 min (at most 112 atoms, 13 faces) on 16 vCPUs (AMD EPYC), summing to 19 min.", "r²SCAN relaxation in a fixed cell, 6 runs (cell with vacuum): from 21 s (18 atoms, 64 k-points, 5 steps) to 8.2 min (108 atoms, 8 k-points, 11 steps) on 16 vCPUs, summing to 18 min.", "r²SCAN single point, 11 runs: from 13 s (18 atoms, 144 k-points, cell with vacuum) to 3.2 min (108 atoms, 18 k-points, cell with vacuum) on 16 vCPUs, summing to 13 min.", "Together these used 14 vCPU-hours.", "These runs were for 6 cuts of its faces together."]}}